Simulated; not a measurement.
{"formula": "Ba2Pt4InBi3", "space_group": "P-4m2", "property": "plasma frequency and Fermi velocity", "method": {"name": "r²SCAN+rVV10", "program": "The DFT code and BoltzTraP2 26.3.1", "known_error": "In our tests on 28 metals, its plasma frequencies missed the measured ones by 13% in the median and were mostly too high, most of all in the magnets Fe and FeSn, at 1.7 and 2.6 times the measured."}, "notes": ["BoltzTraP2 interpolated the bands from 92 irreducible k-points. The sums over the Fermi surface are at 300 K, without spin–orbit coupling. The plasma frequency is Drude's, unscreened. All electrons are taken to have one mean free path λ, which isn't calculated. Correlations that make electrons heavier are left out."], "values": {"plasma_frequency_eV": 3.73, "rms_fermi_velocity_1e5_m_per_s": 4.75, "resistivity_times_mean_free_path_1e-16_ohm_m2": 18.5, "lowest_plasma_frequency_eV": 2.15, "highest_plasma_frequency_eV": 4.3, "resistivity_times_mean_free_path_along_best_axis_1e-16_ohm_m2": 14.1, "resistivity_times_mean_free_path_along_worst_axis_1e-16_ohm_m2": 49.2}, "structure": {"cell": {"a": 4.859, "c": 10.805}, "sites": [["Ba", "2g", 0, 0.5, 0.2426], ["Pt", "1a", 0, 0, 0], ["Pt", "1b", 0.5, 0.5, 0], ["Pt", "2g", 0, 0.5, 0.621], ["In", "1c", 0.5, 0.5, 0.5], ["Bi", "1d", 0, 0, 0.5], ["Bi", "2g", 0, 0.5, 0.8763]], "relaxed_in": "r²SCAN+rVV10", "starting_structure": "a calculated one from the Alexandria database"}, "ground_state": {"method": "r²SCAN+rVV10", "program": "dft", "energy_above_hull_meV_per_atom": 31, "magnetic_order": "none"}, "notes_on_the_results": {"notes": ["The plasma frequency is 4.30 eV in the ab plane and 2.15 along c, with a root mean square of 3.73. On their own k-mesh, these sums have 0.60 states per eV and atom at the Fermi level.", "The resistivity times λ is 14.1 × 10⁻¹⁶ Ω m² in the ab plane and 49.2 along c, with a harmonic mean of 18.5."]}, "run_times": {"this_property": ["r²SCAN+rVV10 single point with band energies, 3 runs (10 atoms, 192 k-points): from 11 s (bands at 40 k-points) to 44 s (bands at 320 k-points) on 16 vCPUs (AMD EPYC), summing to 70 s.", "BoltzTraP2, band interpolation and Boltzmann transport, 2 runs (10 atoms, 6 bands): 4 s (40 irreducible k-points) and 4 s (92 irreducible k-points) on 4 vCPUs (AMD EPYC).", "Together these used 19 vCPU-minutes."]}}